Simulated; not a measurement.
{"formula": "PaMnH6", "space_group": "R-3m", "property": "phonon spectrum", "method": {"name": "harmonic phonons by finite displacements in r²SCAN", "program": "Our DFT code for the forces and phonopy 4.13 for the interpolation, with our own scripts for the force constants and sums", "known_error": "In our tests of r²SCAN, 11 of 136 crystals with a measured structure had an imaginary mode, and in 7 crystals whose lowest mode was at 20i to 73i cm⁻¹, VASP's lay within 9 cm⁻¹ of it."}, "notes": ["The force constants are from frozen waves at 13 distinct wavevectors, on a superlattice that is at least 17 Å across.", "The LO–TO splitting is from Born charges and ε∞ found by perturbation theory in our DFT code with r²SCAN.", "The zone's boundary is listed only where a wave doubles the cell.", "The dispersion's lines are in the reciprocal axes of the conventional cell, and run from Γ up to the wave that doubles the primitive cell. A point with * is interpolated, which is least sure for the lowest branches, and can make a real mode imaginary. At ζ = 0 the longitudinal modes have their shift for that direction.", "A negative frequency is an imaginary one.", "Wavevectors q are in the reciprocal axes of the conventional cell.", "The vibrations are calculated without spin–orbit coupling, which can shift them with such heavy atoms.", "The remaining notes are on the crystal's structure and ground state.", "Few compounds of Pa have been made, so a missing competing phase is likelier than usual."], "caution": "Some of these results are doubtful; see the notes after them.", "values": {"has_imaginary_modes": true, "most_imaginary_frequency_cm-1": -148, "most_imaginary_at": "q = (0, 0, 3/2)", "highest_frequency_cm-1": 1949, "optical_frequencies_at_gamma_cm-1": [96, 156, 156, 477, 477, 529, 529, 574, 842, 912, 955, 955, 1008, 1008, 1012, 1755, 1755, 1858, 1910, 1910, 1926], "frequencies_at_zone_boundary_cm-1": {"q = (0, 0, 3/2)": [-148, -148, 129, 149, 149, 183, 183, 306, 714, 714, 746, 779, 808, 970, 970, 994, 994, 1033, 1812, 1812, 1858, 1868, 1868, 1916], "q = (1/2, 0, 1/2)": [49, 89, 162, 163, 185, 298, 434, 508, 513, 535, 752, 788, 810, 960, 980, 984, 1018, 1055, 1753, 1794, 1847, 1870, 1913, 1944], "q = (0, 1/2, 1)": [55, 92, 107, 133, 181, 201, 256, 514, 542, 689, 718, 790, 839, 966, 985, 989, 1034, 1048, 1783, 1806, 1850, 1866, 1871, 1949]}, "dispersion_cm-1": {"(ζ, 0, 0)": {"ζ = 0": [0, 0, 0, 96, 156, 280, 477, 477, 529, 547, 574, 842, 912, 955, 964, 1008, 1008, 1012, 1755, 1763, 1858, 1910, 1910, 1926], "ζ = 3/8*": [44, 86, 132, 150, 177, 291, 421, 476, 561, 579, 647, 823, 842, 957, 988, 989, 1012, 1046, 1761, 1802, 1814, 1894, 1907, 1943], "ζ = 3/4": [52, 77, 104, 170, 187, 253, 290, 293, 656, 660, 726, 807, 816, 966, 982, 993, 1008, 1040, 1774, 1816, 1826, 1896, 1898, 1919], "ζ = 9/8*": [-88, 26, 105, 147, 162, 205, 268, 288, 675, 689, 692, 800, 846, 973, 979, 993, 995, 1031, 1787, 1801, 1847, 1876, 1904, 1914], "ζ = 3/2": [55, 92, 107, 133, 181, 201, 256, 514, 542, 689, 718, 790, 839, 966, 985, 989, 1034, 1048, 1783, 1806, 1850, 1866, 1871, 1949]}, "(ζ, ζ, 0)": {"ζ = 0": [0, 0, 0, 96, 156, 280, 477, 477, 529, 547, 574, 842, 912, 955, 964, 1008, 1008, 1012, 1755, 1763, 1858, 1910, 1910, 1926], "ζ = 1/6*": [36, 78, 122, 123, 177, 285, 461, 473, 546, 590, 591, 829, 866, 962, 988, 994, 995, 1040, 1762, 1790, 1817, 1899, 1919, 1934], "ζ = 1/4": [42, 92, 141, 149, 203, 276, 404, 485, 530, 626, 661, 824, 826, 965, 984, 991, 1013, 1048, 1771, 1798, 1812, 1880, 1925, 1936], "ζ = 1/3*": [48, 100, 133, 165, 231, 248, 320, 508, 520, 660, 726, 777, 830, 971, 979, 991, 1027, 1047, 1782, 1798, 1819, 1867, 1924, 1935], "ζ = 1/2": [55, 92, 107, 133, 181, 201, 256, 514, 542, 689, 718, 790, 839, 966, 985, 989, 1034, 1048, 1783, 1806, 1850, 1866, 1871, 1949]}, "(0, 0, ζ)": {"ζ = 0": [0, 0, 0, 156, 156, 234, 477, 477, 529, 529, 603, 842, 912, 955, 955, 1008, 1008, 1012, 1755, 1755, 1866, 1910, 1910, 1926], "ζ = 3/8*": [24, 24, 51, 154, 154, 250, 394, 394, 594, 594, 614, 831, 903, 959, 959, 1005, 1005, 1016, 1762, 1762, 1864, 1905, 1905, 1924], "ζ = 3/4": [-15, -15, 92, 147, 147, 281, 284, 284, 650, 658, 658, 808, 879, 966, 966, 998, 998, 1024, 1779, 1779, 1861, 1893, 1893, 1921], "ζ = 9/8*": [-109, -109, 119, 144, 144, 206, 206, 301, 700, 700, 704, 787, 841, 970, 970, 994, 994, 1031, 1800, 1800, 1859, 1878, 1878, 1918], "ζ = 3/2": [-148, -148, 129, 149, 149, 183, 183, 306, 714, 714, 746, 779, 808, 970, 970, 994, 994, 1033, 1812, 1812, 1858, 1868, 1868, 1916]}}, "density_of_states": {"bin_width_cm-1": 100, "percent_of_modes": [8, 11, 7, 2, 3, 4, 6, 5, 6, 13, 8, 0, 0, 0, 0, 0, 0, 6, 11, 8], "percent_imaginary": 0.7}, "mean_frequency_cm-1": null, "zero_point_energy_meV_per_atom": null, "vibrational_entropy_J_per_K_mol_atoms": null, "isochoric_heat_capacity_J_per_K_mol_atoms": null}, "structure": {"cell": {"a": 4.264, "c": 10.683}, "sites": [["Pa", "3a", 0, 0, 0], ["Mn", "3b", 0, 0, 0.5], ["H", "18h", 0.1518, 0.8482, 0.2454]], "relaxed_in": "r²SCAN", "starting_structure": "a calculated one from the Alexandria database"}, "ground_state": {"method": "r²SCAN", "program": "our DFT code", "energy_above_hull_meV_per_atom": 0, "magnetic_order": "none"}, "notes_on_the_results": {"notes": ["There are imaginary modes at 3 of the 13 wavevectors that were calculated. The lowest calculated mode is 148i cm⁻¹ at q = (0, 0, 3/2). It has 53% of its kinetic energy on H and 47% on Pa. H moves furthest. So the crystal would distort at 0 K, unless zero-point motion prevents it. Heat can make such a structure stable, which harmonic phonons can't show.", "The optical frequencies at Γ are without the shift of the longitudinal modes, which takes none above the highest.", "The sums over the modes don't count as values, since they need every mode to be real. With every imaginary mode, which is 0.7% of all, taken as a real one of the same size, the sums over the zone give a mean frequency of 887 cm⁻¹, a zero-point energy of 165.0 meV per atom, and at 298 K an entropy of 11.9 and a heat capacity of 10.7 J/(K·mol of atoms). The lowest gap in the spectrum runs from 912 to 955 cm⁻¹.", "The remaining notes are on the crystal's structure and ground state.", "At its size, the gap in r²SCAN is typically 20 to 40% too narrow, by our tests, and can be under half the real one."]}, "run_times": {"this_property": ["Our DFT code, r²SCAN single point (8 atoms, 1,024 k-points): 19 s on 4 vCPUs (Intel Xeon).", "Our DFT code, r²SCAN single point, 90 runs: from 7 s (8 atoms, 1,024 k-points) to 90 s (32 atoms, 256 k-points) on 16 vCPUs, summing to 65 min.", "Our DFT code, r²SCAN DFPT permittivity and Born charges with their ground state (8 atoms, 432 k-points, 576-point k-mesh for the field's response in a reduced basis, 1,568-point k-mesh for the sum of the electric susceptibility): 40 s on 16 vCPUs (Intel Xeon).", "phonopy, phonon spectrum and thermal properties from given force constants (8 atoms): 4 s on 4 vCPUs (AMD EPYC).", "phonopy, phonon density of states from given force constants (8 atoms): 3 s on 4 vCPUs (AMD EPYC).", "phonopy, phonon dispersion from given force constants (8 atoms): 2 s on 4 vCPUs (AMD EPYC).", "Together these used 17 vCPU-hours."]}}